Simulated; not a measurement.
{"formula": "Ag6Al5", "space_group": "P1", "property": "relaxed structure and formation energy", "method": {"name": "r²SCAN", "program": "dft", "known_error": "On alloys and other crystals with few anions or none in our tests, it missed measured formation enthalpies by 0.05 eV per atom and volumes by 1.5% on average. Its competing phases and elements may have used any of our builds. Put on one zero, their energies agreed within 0.13 meV per atom in nine of ten, but about one magnetic run in fifty ended in another state."}, "notes": ["A learned potential took the relaxation's first steps, and DFT finished it. No distortion of lower symmetry was looked for, except any that an order of spins or orbitals brings, so the crystal may be unstable against one.", "The hull is built from a list of measured and predicted phases of these elements, in the same method. Most of those were relaxed by a learned potential and then loosely by DFT, which in a few left the potential's cell as it was.", "In our tests the cohesive energies of 22 transition metals missed by 0.4 eV per atom on average, and a compound carries its elements' errors in proportion.", "The states at the Fermi level are averaged over about 0.1 eV.", "A label such as Ag1 counts that element's sites, in the structure's order.", "The formation energy is relative to fcc Ag and fcc Al."], "caution": "Some of these results are doubtful; see the notes after them.", "values": {"formation_energy_eV_per_atom": -0.002, "energy_above_hull_meV_per_atom": 44, "cohesive_energy_eV_per_atom": 3.2, "band_gap_eV": 0.0, "states_at_fermi_level_per_eV_per_atom": 0.3, "unenhanced_sommerfeld_coefficient_mJ_per_K2_per_mol_of_atoms": 0.7, "density_g_per_cm3": 7.19, "volume_Å3_per_atom": 16.42, "magnetic_order": "none", "dimensions_of_bonding": 3, "is_polar": true, "nearest_neighbours_Å": {"Ag–Al": 2.73}, "neighbours": {"Ag1 and Ag2": "6 Al at 2.73 to 2.89 Å and 6 Ag at 2.81 to 3.06 Å [cuboctahedron]", "Ag3, Ag4 and Ag6": "7 Al at 2.73 to 2.96 Å and 5 Ag at 2.84 to 3.06 Å [cuboctahedron]", "Ag5": "5 Al at 2.78 to 2.89 Å and 7 Ag at 2.81 to 2.96 Å [cuboctahedron]", "Al1 and Al5": "8 Ag at 2.75 to 2.96 Å and 4 Al at 2.82 to 2.94 Å [cuboctahedron]", "Al2": "9 Ag at 2.73 to 2.95 Å and 3 Al (1 at 2.85, 1 at 2.89 and 1 at 2.94 Å) [cuboctahedron]", "Al3": "6 Ag at 2.73 to 2.88 Å and 6 Al at 2.82 to 2.95 Å [cuboctahedron]", "Al4": "7 Ag at 2.75 to 2.92 Å and 5 Al at 2.82 to 2.95 Å [cuboctahedron]"}, "lowest_mixture_of_other_formulas": [{"formula": "AgAl", "space_group": "Pmmn", "share_of_atoms": 0.818, "formation_energy_eV_per_atom": -0.043, "structure_is_from": "Alexandria"}, {"formula": "Ag3Al", "space_group": "R3", "share_of_atoms": 0.182, "formation_energy_eV_per_atom": -0.064, "structure_is_from": "the Materials Project"}], "energy_above_that_mixture_meV_per_atom": 44}, "structure": {"cell": {"a": 4.871, "b": 4.967, "c": 7.646, "alpha": 97.71, "beta": 91.34, "gamma": 99.5}, "sites": [["Ag", "1a", 0, 0, 0], ["Ag", "1a", 0.0629, 0.537, 0.1852], ["Ag", "1a", 0.2421, 0.6181, 0.5509], ["Ag", "1a", 0.3652, 0.1704, 0.7238], ["Ag", "1a", 0.4556, 0.7115, 0.9165], ["Ag", "1a", 0.6178, 0.8297, 0.2917], ["Al", "1a", 0.1619, 0.0859, 0.3644], ["Al", "1a", 0.529, 0.2655, 0.0958], ["Al", "1a", 0.7067, 0.3667, 0.4598], ["Al", "1a", 0.8098, 0.9063, 0.6451], ["Al", "1a", 0.9044, 0.4514, 0.8246]], "relaxed_in": "r²SCAN", "before_relaxation": {"source": "a calculated one from the Alexandria database", "space_group": "P1", "cell": {"a": 4.886, "b": 4.968, "c": 7.914, "alpha": 98.4, "beta": 93.34, "gamma": 98.33}, "sites": [["Ag", "1a", 0, 0, 0], ["Ag", "1a", 0.0651, 0.5395, 0.184], ["Ag", "1a", 0.2314, 0.6129, 0.5505], ["Ag", "1a", 0.3531, 0.1654, 0.7253], ["Ag", "1a", 0.4539, 0.7069, 0.9192], ["Ag", "1a", 0.6156, 0.8262, 0.2955], ["Al", "1a", 0.1533, 0.085, 0.3586], ["Al", "1a", 0.5355, 0.2612, 0.0956], ["Al", "1a", 0.6976, 0.362, 0.4596], ["Al", "1a", 0.7965, 0.9003, 0.6506], ["Al", "1a", 0.899, 0.4476, 0.829]]}}, "notes_on_the_results": {"notes": ["Another structure of this formula, one from Alexandria in space group Cm, lies 8 meV per atom below the crystal. That structure has a formation energy of −0.010 eV per atom and 16.5 Å³ per atom, and is listed with 11 atoms in its primitive cell. On its own mesh of k-points, that structure's gap is zero in r²SCAN.", "No lower state came from starting with parallel spins."]}, "run_times": {"relaxation_and_ground_state": ["The learned potential PET-MAD, first guess at the structure, which DFT may not use (11 atoms): 13 s on 4 vCPUs (AMD EPYC).", "r²SCAN single point (11 atoms, 60 k-points, spin-polarised): 32 s on 4 vCPUs (Intel Xeon).", "r²SCAN single point, 4 runs (11 atoms): from 8 s (196 k-points, light settings) to 17 s (540 k-points) on 16 vCPUs (AMD EPYC), summing to 58 s.", "r²SCAN relaxation, 2 runs (11 atoms): 22 s (224 k-points, 6 steps) and 36 s (540 k-points, 5 steps) on 16 vCPUs (AMD EPYC).", "r²SCAN single point with band energies (11 atoms, 240 k-points, bands at 650 k-points): 27 s on 16 vCPUs (Intel Xeon).", "Together these used 41 vCPU-minutes."]}}